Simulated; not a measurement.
{"formula": "Ru2Zn3Sn2", "space_group": "Pnma", "property": "optical response and colour of a metal", "method": {"name": "r²SCAN", "program": "dft", "known_error": "In our tests on 21 metals, its reflectance near 633 nm missed the measured one by 4 percentage points in the median, but by 19 to 28 in copper, TiN and AuAl₂, and in an earlier test by 38 in VN."}, "notes": ["The spectrum is that of independent particles, without local fields or spin–orbit coupling. The free electrons' damping isn't calculated, but taken as 0.1 eV. The transitions between bands are smeared by 0.1 eV, and their lifetimes, which would smooth peaks and dips, are left out.", "A reflectance is a flat surface's at normal incidence, and the colour is that of its mirror reflection in daylight. They and ε are means over polarisations. The film is free-standing and has that mean ε, and the sunlight is AM1.5G. The sphere is far smaller than the wavelength, and a value for a range is a mean over photon energy. The dip is the lowest clear local minimum from 390 to 750 nm, and its place is only rough.", "The lowest plasmon is taken as the first energy at which ε₁ rises through zero with an ε₂ under 2, or under 5 if that zero is sharp. The strongest peak of energy loss can lie far higher. Over 8 eV ε₁ often grazes zero, so the plasmon can be many eV wide, and another zero could have counted. Its energy hasn't been tested against measurement."], "structure": {"cell": {"a": 8.217, "b": 4.14, "c": 13.746}, "sites": [["Ru", "4c", 0.0416, 0.25, 0.1446], ["Ru", "4c", 0.1497, 0.25, 0.3693], ["Zn", "4c", 0.1576, 0.25, 0.8681], ["Zn", "4c", 0.4118, 0.25, 0.7576], ["Zn", "4c", 0.4634, 0.25, 0.9604], ["Sn", "4c", 0.3451, 0.25, 0.1963], ["Sn", "4c", 0.3539, 0.25, 0.5226]], "relaxed_in": "r²SCAN", "starting_structure": "a measured one from the Crystallography Open Database"}, "values": {"unscreened_plasma_energy_of_free_electrons_eV": 3.69, "least_unscreened_plasma_energy_over_polarisations_eV": 1.64, "polarisation_of_plasmon_and_onset": "along b", "lowest_plasmon_eV": 16.4, "interband_onset_eV": null, "reflectance_percent": {"450 nm": 44, "550 nm": 44, "633 nm": 42, "650 nm": 42}, "permittivity_at_633_nm": {"ε1": 11, "ε2": 13}, "dip_in_reflectance": {"wavelength_nm": 620, "reflectance_percent": 42}, "interband_ε2": {"0.5 eV": 15, "0.75 eV": 14, "1 eV": 9.9, "1.25 eV": 10, "1.5 eV": 13, "2 eV": 13, "3 eV": 14, "5 eV": 14}, "colour_CIELAB": {"L*": 72, "a*": -2, "b*": 0, "C*": 2}, "sunlight_absorbed_by_an_opaque_piece_percent": 53, "daylight_through_a_10_nm_film_percent": 28, "width_of_hyperbolic_range_eV": 0.38, "absorption_of_a_small_sphere_in_water_um2_per_um3": {"400 to 700 nm": 11, "700 to 1350 nm": 5.9}, "mean_interband_ε2_from_800_to_2500_nm": 12}, "ground_state": {"method": "r²SCAN", "program": "dft", "energy_above_hull_meV_per_atom": 0, "magnetic_order": "none"}, "notes_on_the_results": {"notes": ["The free electrons' plasma energy is 3.69 eV (2.6 along a, 5.6 along b and 1.6 along c). The plasmon is given for light polarised along b, where the crystal conducts best. That polarisation's ε₁ first rises through zero at 1.49 eV, but with an ε₂ of 8.5 that is too damped to count as a plasmon. The lowest zero that is sharp, or has little loss, is the plasmon at 16.40 eV.", "Up to 8 eV, the mean ε₂ of the transitions between bands has local peaks of 16 at 2.6 eV and 17 at 4.6 eV. For light polarised along b, the ε₂ of the transitions between bands is already over 1 at 0.3 eV, the lowest energy that is looked at, so no onset is given. A clear window, in which it stays under 1 just above the plasmon, is looked for only where the plasmon lies under 5 eV.", "At 633 nm, depending on the polarisation, it reflects 45% along a, 38% along b and 43% along c, a contrast of 7 points.", "The absorption of a small sphere of it in water has no strong, clear peak between 0.5 and 5 eV, but rises to 37 μm² per μm³ by 5 eV. The sphere's plasmon needs ε₁ near −3.5 and a small ε₂.", "From 0.82 eV to 1.20 eV the crystal is hyperbolic: ε₁ is negative for one polarisation and positive for another, and in both larger in size than ε₂. The loss matters least at 1.09 eV, where ε is 14 + 9.0i along a, −14 + 9.4i along b and 20 + 14i along c. Its lower end is set by the positive ε₁, and just beyond it ε is 17 + 17i along c. Its upper end is set by the negative ε₁, and just beyond it ε is −8.4 + 8.6i along b. The next widest such range is from 0.39 to 0.67 eV."]}, "run_times": {"this_property": ["r²SCAN single point with independent-particle optics (28 atoms, 128 k-points, 179 empty bands): 3.2 h on 16 vCPUs (AMD EPYC)."]}}